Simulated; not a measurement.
{"formula": "MgGeSb2", "space_group": "I-42d", "property": "point defect", "of": {"defect": "Al on Ge's site"}, "method": {"name": "r²SCAN+rVV10 supercell at one k-point, searched from several starting structures in PBEsol, corrected for its size, and set against HSE06's band edges", "program": "VASP 6.6.1, with our DFT code for the band edges and the permittivity, and pydefect 0.10.1 for the correction", "known_error": "Twenty-four acceptors' levels were 0.26 eV from measured ones on average, and mostly too deep; formation energies were 0.5 eV off for Schottky and Frenkel pairs, nearly all in halides, and a like calculation of neutral oxygen vacancies was 0.8 eV off."}, "notes": ["Charges from +1 to −1 were calculated, in a supercell of 48 atoms whose images lie 11.8 Å apart. There, at one mean-value k-point, away from Γ, VASP relaxed eight defect structures with PBEsol, and then, with r²SCAN+rVV10, the best at each charge that the defect held. A relaxation stops, often at its first step in the second functional, once it is predicted to gain under 4 meV more in the first or 8 meV in the second, and that gain is counted. One that runs out of steps may have up to 50 meV left. The size correction (after Kumagai and Oba) uses a static permittivity of 14.1 to 14.9 by axis.", "Only the nearest neighbours are listed, so longer bonds may be left out.", "The remaining notes are on the crystal's structure and ground state.", "Without spin–orbit coupling, a narrow gap in r²SCAN+rVV10 of a compound of Sb, Te, Hg or Tl can be too wide as well as too narrow.", "With spin–orbit coupling a gap in r²SCAN+rVV10 is usually too narrow, so it needn't be nearer the real one than the gap without."], "caution": "Some of these results are doubtful; see the notes after them.", "structure": {"cell": {"a": 6.41, "c": 12.089}, "sites": [["Mg", "4a", 0, 0, 0], ["Ge", "4b", 0, 0, 0.5], ["Sb", "8d", 0.2717, 0.25, 0.125]], "relaxed_in": "r²SCAN+rVV10", "starting_structure": "a calculated one from the Alexandria database"}, "values": {"host_band_gap_eV": 1.0, "stable_charges": [0, -1], "transition_levels": [{"charges": "0/-1", "above_valence_band_eV": 0.02, "below_conduction_band_eV": 0.98, "kind": "shallow acceptor"}], "formation_energy_with_fermi_level_at_valence_band_top_eV": {"0": 0.4, "-1": 0.42}, "formation_energy_with_fermi_level_in_mid_gap_eV": -0.08, "growth_for_these_energies": {"favours_the_defect": "most", "chemical_potentials_from_elements_at_0_K_eV": {"Al": -0.47, "Ge": 0.0}, "in_equilibrium_with": ["the phases into which the crystal would decompose, in its place", "elemental Ge", "elemental Sb", "solid AlSb from the Materials Project"]}}, "ground_state": {"method": "r²SCAN+rVV10", "program": "our DFT code", "energy_above_hull_meV_per_atom": 94, "magnetic_order": "none"}, "notes_on_the_results": {"notes": ["Aligned by the mean electrostatic potential, HSE06's valence-band top lies 0.16 eV below r²SCAN+rVV10's, and its conduction-band bottom 0.10 eV above r²SCAN+rVV10's, whose gap is 0.73 eV with the supercell's settings. These values leave out spin–orbit coupling, which narrows the ground state's gap by 0.16 eV. Unless it is said below, a deep level stays put while those edges move, so its depth changes by that edge's shift.", "The level (0/−1) is shallow: no deeper state of its hole was found by a search that began in PBEsol, and a hydrogen-like model with a calculated band mass of 0.28 free-electron masses binds it by roughly 0.018 eV.", "At a charge of −1, it has 4 Sb at 2.64 Å, where Ge had 4 Sb at 2.64 Å.", "These energies put the crystal 94 meV per atom above its competing phases of other formulas, so it is taken as level with them, which narrows the chemical potentials' range or fixes them.", "With the Fermi level less than 0.58 eV below the conduction-band bottom its energy is below zero, so it would form until it had pushed the Fermi level back. No growth is in equilibrium with so unstable a crystal. Its own atoms' chemical potentials are on average 0.09 eV higher than those that are used, and one element's may be many times that, which would shift the formation energies, but not the levels."]}, "run_times": {"this_property": ["Our DFT code, r²SCAN single point, 2 runs (8 atoms): 8 s (36 k-points) and 11 s (147 k-points) on 4 vCPUs (AMD EPYC).", "Our DFT code, r²SCAN single point with band energies, 2 runs (8 atoms, 5×5×5 k-mesh): 9 s (bands at 7 k-points) and 21 s (bands at 61 k-points) on 4 vCPUs (AMD EPYC).", "Our DFT code, HSE06 single point with band energies (8 atoms, 75 k-points, bands at 3 k-points): 64 s on 16 vCPUs (AMD EPYC).", "Our DFT code, r²SCAN single point with band energies (8 atoms, 75 k-points, bands at 4 k-points): 7 s on 4 vCPUs (AMD EPYC).", "Our DFT code, r²SCAN DFPT Γ-point phonons, permittivity and Born charges with their ground state (8 atoms, 147 k-points, further k-points of its own for the field's response): 59 s on 16 vCPUs (AMD EPYC).", "pydefect, finite-size charge corrections, 7 runs: 2 to 3 s each on 4 vCPUs (AMD EPYC), summing to 19 s.", "Its runs, timed or not, include those on the perfect crystal, and any on an element, but not those behind its hull of competing phases."]}}